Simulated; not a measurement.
{"formula": "NaPO3NH3", "space_group": "P6_3", "property": "shifts of the vibrations at Γ with pressure", "method": {"name": "harmonic modes at Γ, from force constants by perturbation theory in r²SCAN, in cells with 2% less and more volume, with the shape and atoms relaxed", "program": "The DFT code, with our own scripts for the modes and their slopes", "known_error": "In our tests on 14 insulators without moments, half of 62 measured slopes, all under 10 cm⁻¹ per GPa, were met within 0.4, and nine in ten within 1.1."}, "notes": ["A Grüneisen parameter is −d ln ν/d ln V, and a slope is that times the frequency over the bulk modulus, both at zero pressure and 0 K.", "In our tests, two codes' Grüneisen parameters differed by up to 0.15 for lines above 170 cm⁻¹, and mostly by up to 0.4 for those from 90 to 150, and none under 90 was compared. For a line near 90 cm⁻¹ that pressure softens fast, they were −5.9 and −4.4.", "Polar modes are taken at their transverse frequencies.", "The remaining notes are on the crystal's structure and ground state.", "The gap in r²SCAN is typically 20 to 30% too narrow, by our tests."], "structure": {"cell": {"a": 5.743, "c": 5.995}, "sites": [["Na", "2a", 0, 0, 0], ["P", "2b", "1/3", "2/3", 0.1901], ["O", "6c", 0.1495, 0.3739, 0.2485], ["N", "2b", "1/3", "2/3", 0.8923], ["H", "6c", 0.1549, 0.6473, 0.8314]], "relaxed_in": "r²SCAN", "starting_structure": "a calculated one from the Materials Project"}, "values": {"highest_mode_slope_cm-1_per_GPa": -4.8, "highest_mode_gruneisen_parameter": -0.06, "least_gruneisen_parameter_of_modes_from_50_cm-1": -0.13, "modes": [{"frequency_cm-1": 127, "symmetry": "E2", "allowed_in": "Raman", "gruneisen_parameter": 1.0, "slope_cm-1_per_GPa": 3.1, "kinetic_energy_and_motion": "O 66%, P 17%"}, {"frequency_cm-1": 157, "symmetry": "B", "allowed_in": "neither Raman nor infrared", "gruneisen_parameter": 1.0, "slope_cm-1_per_GPa": 3.7, "kinetic_energy_and_motion": "O 63%, P 23%; shifts PO₃NH₃ groups"}, {"frequency_cm-1": 169, "symmetry": "E2", "allowed_in": "Raman", "gruneisen_parameter": 2.7, "slope_cm-1_per_GPa": 11.3, "kinetic_energy_and_motion": "Na 87%"}, {"frequency_cm-1": 176, "symmetry": "A", "allowed_in": "Raman and infrared", "gruneisen_parameter": 1.03, "slope_cm-1_per_GPa": 4.5, "kinetic_energy_and_motion": "O 99%; turns PO₃NH₃ groups"}, {"frequency_cm-1": 181, "symmetry": "A", "allowed_in": "Raman and infrared", "gruneisen_parameter": 3.33, "slope_cm-1_per_GPa": 14.9, "kinetic_energy_and_motion": "Na 80%"}, {"frequency_cm-1": 203, "symmetry": "E1", "allowed_in": "Raman and infrared", "gruneisen_parameter": 1.47, "slope_cm-1_per_GPa": 7.3, "kinetic_energy_and_motion": "O 43%, Na 33%, N 18%"}, {"frequency_cm-1": 214, "symmetry": "B", "allowed_in": "neither Raman nor infrared", "gruneisen_parameter": 1.37, "slope_cm-1_per_GPa": 7.2, "kinetic_energy_and_motion": "O 75%, P 16%; turns PO₃NH₃ groups"}, {"frequency_cm-1": 214, "symmetry": "E1", "allowed_in": "Raman and infrared", "gruneisen_parameter": 1.97, "slope_cm-1_per_GPa": 10.4, "kinetic_energy_and_motion": "Na 47%, O 46%"}, {"frequency_cm-1": 237, "symmetry": "E2", "allowed_in": "Raman", "gruneisen_parameter": 1.62, "slope_cm-1_per_GPa": 9.5, "kinetic_energy_and_motion": "O 43%, N 35%"}, {"frequency_cm-1": 260, "symmetry": "B", "allowed_in": "neither Raman nor infrared", "gruneisen_parameter": 1.78, "slope_cm-1_per_GPa": 11.4, "kinetic_energy_and_motion": "Na 92%"}, {"frequency_cm-1": 368, "symmetry": "E2", "allowed_in": "Raman", "gruneisen_parameter": 0.37, "slope_cm-1_per_GPa": 3.4, "kinetic_energy_and_motion": "O 52%, N 34%; bends PO₃NH₃ groups"}, {"frequency_cm-1": 377, "symmetry": "E1", "allowed_in": "Raman and infrared", "gruneisen_parameter": 0.57, "slope_cm-1_per_GPa": 5.3, "kinetic_energy_and_motion": "O 43%, N 38%, H 17%; bends PO₃NH₃ groups"}, {"frequency_cm-1": 489, "symmetry": "B", "allowed_in": "neither Raman nor infrared", "gruneisen_parameter": 0.23, "slope_cm-1_per_GPa": 2.8, "kinetic_energy_and_motion": "O 47%, N 27%, H 18%; bends PO₃NH₃ groups"}, {"frequency_cm-1": 495, "symmetry": "A", "allowed_in": "Raman and infrared", "gruneisen_parameter": 0.14, "slope_cm-1_per_GPa": 1.7, "kinetic_energy_and_motion": "O 55%, N 21%, P 19%; bends PO₃NH₃ groups"}, {"frequency_cm-1": 501, "symmetry": "E1", "allowed_in": "Raman and infrared", "gruneisen_parameter": 0.18, "slope_cm-1_per_GPa": 2.2, "kinetic_energy_and_motion": "O 70%, P 22%; bends PO₃NH₃ groups"}, {"frequency_cm-1": 507, "symmetry": "E2", "allowed_in": "Raman", "gruneisen_parameter": 0.17, "slope_cm-1_per_GPa": 2.1, "kinetic_energy_and_motion": "O 73%, P 19%; bends PO₃NH₃ groups"}, {"frequency_cm-1": 580, "symmetry": "A", "allowed_in": "Raman and infrared", "gruneisen_parameter": 0.42, "slope_cm-1_per_GPa": 6.0, "kinetic_energy_and_motion": "H 92%; bends PO₃NH₃ groups"}, {"frequency_cm-1": 604, "symmetry": "B", "allowed_in": "neither Raman nor infrared", "gruneisen_parameter": 0.43, "slope_cm-1_per_GPa": 6.4, "kinetic_energy_and_motion": "H 88%; bends PO₃NH₃ groups"}, {"frequency_cm-1": 691, "symmetry": "A", "allowed_in": "Raman and infrared", "gruneisen_parameter": 0.44, "slope_cm-1_per_GPa": 7.5, "kinetic_energy_and_motion": "N 43%, P 38%, H 15%; stretches P–N"}, {"frequency_cm-1": 717, "symmetry": "B", "allowed_in": "neither Raman nor infrared", "gruneisen_parameter": 0.39, "slope_cm-1_per_GPa": 6.9, "kinetic_energy_and_motion": "P 40%, N 38%, O 15%; stretches P–N"}, {"frequency_cm-1": 989, "symmetry": "A", "allowed_in": "Raman and infrared", "gruneisen_parameter": 0.26, "slope_cm-1_per_GPa": 6.2, "kinetic_energy_and_motion": "O 93%; stretches P–O symmetrically"}, {"frequency_cm-1": 1008, "symmetry": "B", "allowed_in": "neither Raman nor infrared", "gruneisen_parameter": 0.25, "slope_cm-1_per_GPa": 6.2, "kinetic_energy_and_motion": "O 89%; stretches P–O symmetrically"}, {"frequency_cm-1": 1050, "symmetry": "E1", "allowed_in": "Raman and infrared", "gruneisen_parameter": 0.26, "slope_cm-1_per_GPa": 6.7, "kinetic_energy_and_motion": "H 70%, O 16%; bends PO₃NH₃ groups"}, {"frequency_cm-1": 1050, "symmetry": "E2", "allowed_in": "Raman", "gruneisen_parameter": 0.23, "slope_cm-1_per_GPa": 5.8, "kinetic_energy_and_motion": "H 77%; bends PO₃NH₃ groups"}, {"frequency_cm-1": 1142, "symmetry": "E2", "allowed_in": "Raman", "gruneisen_parameter": 0.17, "slope_cm-1_per_GPa": 4.8, "kinetic_energy_and_motion": "O 47%, P 44%; stretches P–O antisymmetrically"}, {"frequency_cm-1": 1160, "symmetry": "E1", "allowed_in": "Raman and infrared", "gruneisen_parameter": 0.13, "slope_cm-1_per_GPa": 3.8, "kinetic_energy_and_motion": "P 42%, O 41%; stretches P–O antisymmetrically"}, {"frequency_cm-1": 1488, "symmetry": "A", "allowed_in": "Raman and infrared", "gruneisen_parameter": -0.08, "slope_cm-1_per_GPa": -3.0, "kinetic_energy_and_motion": "H 87%; bends PO₃NH₃ groups"}, {"frequency_cm-1": 1504, "symmetry": "B", "allowed_in": "neither Raman nor infrared", "gruneisen_parameter": -0.07, "slope_cm-1_per_GPa": -2.6, "kinetic_energy_and_motion": "H 88%; bends PO₃NH₃ groups"}, {"frequency_cm-1": 1657, "symmetry": "E2", "allowed_in": "Raman", "gruneisen_parameter": -0.03, "slope_cm-1_per_GPa": -1.2, "kinetic_energy_and_motion": "H 97%; bends PO₃NH₃ groups"}, {"frequency_cm-1": 1662, "symmetry": "E1", "allowed_in": "Raman and infrared", "gruneisen_parameter": -0.02, "slope_cm-1_per_GPa": -0.6, "kinetic_energy_and_motion": "H 96%; bends PO₃NH₃ groups"}, {"frequency_cm-1": 3030, "symmetry": "A", "allowed_in": "Raman and infrared", "gruneisen_parameter": -0.09, "slope_cm-1_per_GPa": -6.4, "kinetic_energy_and_motion": "H 98%; stretches N–H symmetrically"}, {"frequency_cm-1": 3049, "symmetry": "E2", "allowed_in": "Raman", "gruneisen_parameter": -0.13, "slope_cm-1_per_GPa": -9.6, "kinetic_energy_and_motion": "H 90%; stretches N–H antisymmetrically"}, {"frequency_cm-1": 3051, "symmetry": "E1", "allowed_in": "Raman and infrared", "gruneisen_parameter": -0.12, "slope_cm-1_per_GPa": -9.4, "kinetic_energy_and_motion": "H 91%; stretches N–H antisymmetrically"}, {"frequency_cm-1": 3086, "symmetry": "B", "allowed_in": "neither Raman nor infrared", "gruneisen_parameter": -0.06, "slope_cm-1_per_GPa": -4.8, "kinetic_energy_and_motion": "H 98%; stretches N–H symmetrically"}], "bulk_modulus_GPa": 41, "percent_change_of_axes_for_1_percent_of_volume": {"a": 0.17, "c": 0.66}}, "ground_state": {"method": "r²SCAN", "program": "dft", "energy_above_hull_meV_per_atom": 0, "magnetic_order": "none"}, "notes_on_the_results": {"notes": ["A separate calculation of its harmonic spectrum, by frozen waves, found no imaginary mode at its own wavevectors."]}, "run_times": {"this_property": ["r²SCAN relaxation in a fixed cell, 5 runs (18 atoms, 7×7×7 k-mesh): from 9 s (2 steps) to 17 s (7 steps) on 16 vCPUs (AMD EPYC), summing to 61 s.", "r²SCAN DFPT Γ-point phonons with their ground state, 3 runs (18 atoms, 4×4×4 k-mesh): 19 to 34 s each on 16 vCPUs (Intel Xeon), summing to 72 s.", "Together these used 35 vCPU-minutes."]}}